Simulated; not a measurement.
{"step": "CH3N(C)CH2* + O* → CH3N(C)CH* + OH*", "face": "Ni(111)", "about": "Part of a network of reactions for the thermal atomic layer deposition of Ni on itself. The slab was cut from the crystal at rev-vdW-DF2's lattice (a = 3.497 Å), and is 6.1 Å thick, with its lowest 50% of atoms held. It's a magnet in rev-vdW-DF2, with up to 0.7 μB on an atom, and the learned potentials that proposed its structures take no spin. In rev-vdW-DF2's tests of this slab with Cl, CO and an adatom, a finer k-mesh than the energies' moved an energy of adsorption by up to 0.01 eV (0.8%), a wider cell (where the site was the same) by 0.007 eV (0.4%), and more held layers by 0.01 eV (0.6%), where the percentages are of those energies' mean size. r²SCAN+rVV10 makes the clean slab a stronger magnet than rev-vdW-DF2 does (0.81 μB an atom against 0.65), and can stand apart on it: counted from CH₄ and H₂, it puts a C atom 0.48 eV higher, against at most 0.13 on the pure metals without spin.", "method": "Plane-wave PAW DFT in our DFT code. rev-vdW-DF2 made the structures and vibrations, from starts that learned potentials proposed, and r²SCAN+rVV10, optB88-vdW and RPBE are single points on those structures. optB88-vdW is close kin to rev-vdW-DF2, so their agreement shows little, and RPBE has no dispersion, so it binds large fragments too weakly. A star marks what is adsorbed. Each fragment is alone in its cell on a clean face, where a film that grows is crowded and rough. Energies are electronic, with no zero-point energy unless they say so. The slab is Ni64, with its lowest 32 atoms held, in a cell of 0.85 nm² by 22.5 Å, with a dipole correction. Its k-mesh is 2×2 shifted for structures and 3×3 shifted for energies, which are extrapolated from a Gaussian smearing of 0.2 eV. Each energy had a search for lower electronic states. rev-vdW-DF2's also tested for a magnet, and the other methods have spin only where it found one. Wavenumbers are with the slab held still, so by the reduced mass the stretch of a bond to one of its atoms is too low, by up to about half where that atom is much the lighter. Reactants and products are each at their lowest found, and apart, from runs that aren't among those timed here. Atoms count as bonded within 1.22 times the sum of their covalent radii plus 0.1 Å, and hollows of different stacking aren't told apart.", "search": "The learned potential PET-MAD began 18 scans and 40 guesses with the bonds half made, and refined the lowest, which it also tried at 24 other places. Another learned potential climbed from 32 copies of the lowest tops. DFT tried 3 of the lowest paths, and a lower one may exist. Moves between sites and conformers are taken to be faster than the step. One calculator jumped between all these structures, which is the likely cause of any warning on its trajectory's energy.", "known_errors": ["Against 15 barriers of small molecules on Ru, Rh, Ir and NiAl, derived from measurements (three are those of functionals that match molecular beams, one of them RPBE), the mean absolute error was 0.41 eV (46% of the mean size) in rev-vdW-DF2, 0.50 (55%) in r²SCAN+rVV10, 0.35 (39%) in optB88-vdW and 0.16 (18%) in RPBE. On average rev-vdW-DF2 put the 7 from the gas 0.56 eV (77%) too low, the 5 splittings on the surface 0.29 eV (31%) too low and the 3 recombinations 0.28 eV (22%) too high. In rev-vdW-DF2, 29 differences between them of over 0.2 eV (0.87 on average) were 58% off, and 86% had the right sign. So rev-vdW-DF2 missed our pass mark (0.2 eV and 25%, with differences under 50% off and 85% right in sign). RPBE met it. Trends between faces are barely tested. No measured case had a halogen, a precursor or a large ligand, or was on Mo or a silicide.", "A random 162 steps were searched again on PET-MAD alone, about three times as hard and from another seed. In rev-vdW-DF2 its top was over 0.1 eV lower (about 14% of a typical barrier) in 24, and that much higher in 11. Only 10 of the lower ones were converged saddles that lead to the products, and those were at most 0.5 eV lower.", "As a test of the program alone, VASP made r²SCAN+rVV10 single points on the same structures for 1099 steps of smaller fragments without spin. Its barriers differed from our DFT code's by a mean 0.004 eV (0.6% of their mean size), and by at most 0.03."], "outcome": "The top is a saddle that was converged on DFT's forces, with a negative curvature along its mode. DFT relaxations from its two sides gave the structures before and after it. Those could stop at 0.05 eV/Å, so either may be a shelf and no true minimum.", "top_above_the_reactants_eV": {"rev-vdW-DF2": 1.38, "r²SCAN+rVV10": 1.5, "optB88-vdW": 1.42, "RPBE": 1.31, "range": "0.19 eV, 14% of their mean size (0.12 eV without RPBE)"}, "reaction_energy_eV": {"rev-vdW-DF2": 0.32, "r²SCAN+rVV10": 0.16, "optB88-vdW": 0.38, "RPBE": 0.4, "range": "0.24 eV, 76% of their mean size (0.22 eV without RPBE)", "signs": "agree"}, "rates": {"about": "By transition-state theory, at kT/h over the highest in free energy of the top and the two sides, with no tunnelling, diffusion or count of equivalent paths. Where two fragments meet, a constant is per site, and is to be multiplied by both coverages. The adsorbate's atoms vibrate harmonically on a rigid slab, with imaginary modes and those under 50 cm⁻¹ raised to that, which understates the entropy of what is loosely bound.", "°C": [200, 300, 400], "forward": {"rev-vdW-DF2_zero_point_change_to_the_top_eV": -0.18, "rev-vdW-DF2_prefactor_over_the_top_at_300_°C_per_s": "2.7e+13", "log10_rate_constant_per_s": {"rev-vdW-DF2": [0.5, 2.8, 4.4], "r²SCAN+rVV10": [-0.7, 1.8, 3.6], "optB88-vdW": [0.1, 2.5, 4.2], "RPBE": [1.3, 3.5, 5.0], "range": [2.0, 1.7, 1.4], "range_without_RPBE": [1.2, 1.0, 0.8]}}, "backward": {"rev-vdW-DF2_zero_point_change_to_the_top_eV": -0.11, "rev-vdW-DF2_prefactor_over_the_top_at_300_°C_per_s": "6.4e+12", "log10_rate_constant_per_s": {"rev-vdW-DF2": [2.6, 4.4, 5.7], "r²SCAN+rVV10": [-0.2, 2.0, 3.6], "optB88-vdW": [2.9, 4.6, 5.8], "RPBE": [4.3, 5.8, 6.8], "range": [4.5, 3.8, 3.2], "range_without_RPBE": [3.1, 2.6, 2.2]}}}, "in_rev-vdW-DF2": {"apart": {"CH3N(C)CH2*": "C to 3 Ni; N to 1 Ni; C to 1 Ni", "O*": "O to 3 Ni", "CH3N(C)CH*": "C to 3 Ni (×2); N to 1 Ni", "OH*": "O to 3 Ni"}, "along_the_path": {"before": {"eV_against_the_top_on_the_structures_mesh": -1.28, "parting_C3–H4_Å": 1.1, "forming_H4–O10_Å": 2.7, "bonded": "C to 3 Ni; C to 1 Ni; O to 3 Ni"}, "top": {"eV_against_the_top_on_the_structures_mesh": 0.0, "parting_C3–H4_Å": 1.39, "forming_H4–O10_Å": 1.26, "bonded": "C to 3 Ni; C to 1 Ni; O to 2 Ni"}, "after": {"eV_against_the_top_on_the_structures_mesh": -0.7, "parting_C3–H4_Å": 2.76, "forming_H4–O10_Å": 0.98, "bonded": "C to 3 Ni (×2); N to 1 Ni; O to 2 Ni"}}, "at_the_top": {"bonds_to_the_slab_Å": {"C1–Ni(s)": [1.82, 1.87, 1.88], "C3–Ni(s)": [1.95], "O10–Ni(s)": [1.85, 1.87]}, "own_bonds_Å": {"C1–N2": 1.38, "N2–C3": 1.39, "C3–H4": 1.39, "N2–C6": 1.47}, "bader_charge_e": -1.04, "bader_charges_e": {"C1": -0.01, "N2": -1.1, "C3": 0.12, "C6": 0.32, "O10": -0.93}, "work_function_eV": {"clean": 5.33, "with_it": 4.29}, "d_band_centre_of_the_bonded_atoms_when_clean_eV": -1.46, "moment_of_the_cell_μB": {"clean": 41.45, "with_it": 39.67}, "largest_move_of_a_slab_atom_Å": 0.23, "wavenumbers_cm-1": "1561i 67 84 131 174 275 314 333 360 405 460 496 586 629 687 887 1001 1081 1099 1135 1206 1255 1329 1399 1428 1439 2944 2970 3018 3053", "structure_Å": "C1 0.00 0.00 1.19; N2 -0.57 0.62 2.28; C3 -1.74 1.33 2.03; H4 -2.96 0.68 1.85; H5 -1.90 2.12 2.78; C6 0.17 0.74 3.54; H7 0.96 -0.03 3.55; H8 -0.52 0.59 4.38; H9 0.64 1.74 3.60; O10 -4.07 0.23 1.46; Ni(s) 1.41 -0.77 0.23; Ni(s) 0.25 1.41 -0.04; Ni(s) -1.06 -0.85 -0.04; Ni(s) -2.16 1.45 0.13; Ni(s) -3.52 -0.85 0.06; Ni(s) -4.73 1.36 0.12"}}, "run_times": ["a search for a fragment's poses with the learned potential PET-MAD (73 atoms): 428 s on 16 vCPUs (AMD EPYC).", "a search for a step's saddles with the learned potential PET-MAD (74 atoms): 1,127 s on 16 vCPUs (AMD EPYC).", "rev-vdW-DF2 search for a saddle and its ends in our DFT code, with the learned potential PET-MAD choosing the steps (74 atoms): 2,466 s on 16 vCPUs (Intel Xeon).", "rev-vdW-DF2 relaxation of a slab in our DFT code (64 atoms): 78 s on 16 vCPUs (AMD EPYC).", "rev-vdW-DF2 single point on a slab in our DFT code, with a search for lower electronic states, 3 runs (64 to 74 atoms): 145 to 306 s each on 16 vCPUs (AMD EPYC, Intel Xeon).", "r²SCAN+rVV10 single point on a slab in our DFT code, with a search for lower electronic states, 2 runs (64 to 74 atoms): 550 to 618 s each on 16 vCPUs (AMD EPYC, Intel Xeon).", "optB88-vdW single point on a slab in our DFT code, with a search for lower electronic states, 2 runs (64 to 74 atoms): 158 to 304 s each on 16 vCPUs (AMD EPYC).", "RPBE single point on a slab in our DFT code, with a search for lower electronic states, 2 runs (64 to 74 atoms): 169 to 316 s each on 16 vCPUs (AMD EPYC, Intel Xeon).", "searches for saddles and their ends with a learned potential, and not DFT (74 atoms): 17 s on one shared H100.", "rev-vdW-DF2 force constants of an adsorbate by finite differences in our DFT code, 2 runs (74 atoms): 667 to 1,109 s each on 16 vCPUs (Intel Xeon)."]}